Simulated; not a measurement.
{"formula": "PdBi2", "space_group": "C2/m", "property": "orbital make-up of the electronic states", "method": {"name": "r²SCAN, with Löwdin's projections of the states", "program": "our DFT code", "known_error": "In our tests on 61 crystals, our DFT code and VASP agreed within 0.05 eV on a centre and 1 point on a share nine times in ten, but another choice of orbitals often changes a share by 10 to 60% of itself, and typically moves a centre by 0.1 eV, or by 0.3 for an early metal's d and 0.7 for a metal's p."}, "notes": ["Our DFT code projects the states on free atoms' orbitals, made orthogonal by Löwdin's method, and our own script averages over energy, so counts and shares are approximate.", "A shell's centre is the mean energy of the middle 80% of its filled states, over all its element's atoms, and its marks are the means around their 10% and 90% points. Its count includes its share of the bonds, so a formally empty shell has one too.", "Energies are from the Fermi level, and states are counted down to −12 eV, or −17 for Bi 6s and Bi 6p. A shell may have gaps between its marks, so its centre is a mean and needn't be a level. Weight in a distant band can pull a mark far out, and the centre too.", "Densities of states are of both spins, and are converged to about 5%, except beside narrow peaks and in dips. Those at the Fermi level are averaged over about 0.1 eV, so beside a steep edge they take in its tail.", "The rest of the states lies in shells that aren't named, such as most elements' outer s, or in no orbital, as between the atoms. Most metals' empty p shells aren't projected on, so their neighbours' counts and shares take in part of that weight.", "These states are calculated without spin–orbit coupling, which would split Bi 6p.", "The remaining notes are on the crystal's structure and ground state.", "A real form can lie above another if it is made at high pressure or temperature. DFT can also misrank two forms, as r²SCAN puts rutile above anatase, and hcp Co above bcc."], "values": {"filled_shells": {"Pd 4d": {"electrons_per_atom": 9.3, "centre_eV": -3.31, "lower_mark_eV": -4.7, "upper_mark_eV": -1.8}, "Bi 6s": {"electrons_per_atom": 1.9, "centre_eV": -10.91, "lower_mark_eV": -12.4, "upper_mark_eV": -5.3}, "Bi 6p": {"electrons_per_atom": 3.1, "centre_eV": -2.98, "lower_mark_eV": -6.2, "upper_mark_eV": -0.6}}, "states_at_the_fermi_level_per_eV_per_atom": 0.36, "mean_states_per_eV_per_atom_in_ranges_from_the_fermi_level": {"−1.5 to 0 eV": 0.53, "−0.3 to 0 eV": 0.4, "0 to 0.3 eV": 0.37, "0 to 1.5 eV": 0.44}, "shares_at_the_fermi_level_percent": {"Bi 6p": 72, "Pd 4d": 16, "Bi 6s": 6, "the rest": 6}, "states_at_the_fermi_level_per_eV_per_atom_of_its_element": {"Pd 4d": 0.18, "Bi 6s": 0.031, "Bi 6p": 0.39}}, "structure": {"cell": {"a": 12.876, "b": 4.298, "c": 5.719, "beta": 103.32}, "sites": [["Pd", "4i", 0.2221, 0, 0.33], ["Bi", "4i", 0.1607, 0, 0.8147], ["Bi", "4i", 0.427, 0, 0.7055]], "relaxed_in": "r²SCAN", "starting_structure": "a measured one from the Crystallography Open Database"}, "ground_state": {"method": "r²SCAN", "program": "our DFT code", "energy_above_hull_meV_per_atom": 18, "magnetic_order": "none"}, "notes_on_the_results": {"notes": ["Within 1.5 eV of the Fermi level the density of states, per eV and atom and averaged over about 0.1 eV, is highest (0.67) at the lower end of that range. Within 1.5 eV of the Fermi level it is lowest (0.35) at +0.05 eV.", "The remaining notes are on the crystal's structure and ground state.", "The crystal lies 18 meV per atom above another structure of this formula, one from Alexandria in space group Fm-3m."]}, "run_times": {"this_property": ["Our DFT code, r²SCAN single point with density of states (6 atoms, 567 k-points, 3,072-point k-mesh for the density of states): 55 s on 16 vCPUs (Intel Xeon)."]}}